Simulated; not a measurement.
{"formula": "Ni3(SeO3)3·H2O", "space_group": "P-1", "property": "electric field gradients and quadrupole couplings", "method": {"name": "r²SCAN+U (U = 2.4 eV on Ni)", "program": "our DFT code", "known_error": "In our tests on 74 crystals, none a known magnet or with a U, 83 quadrupole couplings lay typically 10% from the measured ones, but small ones can be far off, and in four salts with nearly degenerate d orbitals Fe's Mössbauer splittings were mostly 1.6 to 3 times too large."}, "notes": ["The gradients are for atoms at rest. Vzz is the tensor's principal value of largest size. A coupling is the size of eQVzz/h, for the isotope's tabulated quadrupole moment Q (Stone, IAEA, INDC(NDS)-0833, 2021). A site's number counts its element's sites in the structure's order.", "The gradient at Ni1, Ni2, Ni3 and Ni4 is less sure than the known error says. In our repeats of gradients over 0.3 × 10²¹ V/m² that passed our other checks, our DFT code's and VASP's sizes differed by over a quarter at 17 of 48 sites of Ni and 12 of 44 of Ir, against 4% of all others.", "The gradients are those of the magnetic state, whose order, uneven filling of the orbitals or slight distortion can give a site a gradient or an asymmetry that the structure's symmetry forbids. Where it makes a site's atoms differ, the largest is given. An NQR line leaves out the hyperfine field of that order, which would split it.", "Our tests had no ²H. Where water or a CH₃, NH₃ or NH₄ group turns, a measured coupling is an average, and can be far smaller.", "The remaining notes are on the crystal's structure and ground state.", "In our tests on oxides of divalent Mn or Ni, the gap in r²SCAN with a U was mostly too narrow, by up to 1.8 eV.", "r²SCAN+U can choose the wrong magnetic order, or give one to a crystal that really has none."], "caution": "Some of these results are doubtful; see the notes after them.", "structure": {"cell": {"a": 8, "b": 8.17, "c": 8.43, "alpha": 69.49, "beta": 62.62, "gamma": 67.87}, "sites": [["Ni", "1a", 0, 0, 0], ["Ni", "1h", 0.5, 0.5, 0.5], ["Ni", "2i", 0.1523, 0.5374, 0.3008], ["Ni", "2i", 0.2103, 0.3669, 0.8898], ["H", "2i", 0.4406, 0.3132, 0.0919], ["H", "2i", 0.4633, 0.6217, 0.8189], ["Se", "2i", 0.0676, 0.7368, 0.7363], ["Se", "2i", 0.2981, 0.1702, 0.5605], ["Se", "2i", 0.3246, 0.8297, 0.2027], ["O", "2i", 0.0373, 0.4462, 0.1701], ["O", "2i", 0.0503, 0.1914, 0.0623], ["O", "2i", 0.096, 0.3276, 0.5252], ["O", "2i", 0.1983, 0.7873, 0.1106], ["O", "2i", 0.2091, 0.0161, 0.7437], ["O", "2i", 0.2925, 0.6049, 0.7399], ["O", "2i", 0.306, 0.6372, 0.3768], ["O", "2i", 0.364, 0.2906, 0.6456], ["O", "2i", 0.4138, 0.3757, 0.1863], ["O", "2i", 0.4445, 0.2244, 0.9523]], "relaxed_in": "r²SCAN+U (U = 2.4 eV on Ni)", "starting_structure": "a measured one from the Crystallography Open Database"}, "values": {"sites": {"Ni1": {"Vzz_1e21_V_per_m2": 2.05, "asymmetry": 0.67, "isotope": "61Ni", "quadrupole_coupling_size_MHz": 8.04, "highest_NQR_line_MHz": 4.31}, "Ni2": {"Vzz_1e21_V_per_m2": 4.06, "asymmetry": 0.96, "isotope": "61Ni", "quadrupole_coupling_size_MHz": 15.9, "highest_NQR_line_MHz": 9.11}, "Ni3": {"Vzz_1e21_V_per_m2": -4.37, "asymmetry": 0.72, "isotope": "61Ni", "quadrupole_coupling_size_MHz": 17.1, "highest_NQR_line_MHz": 9.27}, "Ni4": {"Vzz_1e21_V_per_m2": 3.7, "asymmetry": 0.07, "isotope": "61Ni", "quadrupole_coupling_size_MHz": 14.5, "highest_NQR_line_MHz": 7.26}, "H1": {"Vzz_1e21_V_per_m2": 2.86, "asymmetry": 0.17, "isotope": "2H", "quadrupole_coupling_size_MHz": 0.197, "highest_NQR_line_MHz": 0.157}, "H2": {"Vzz_1e21_V_per_m2": 3.77, "asymmetry": 0.12, "isotope": "2H", "quadrupole_coupling_size_MHz": 0.26, "highest_NQR_line_MHz": 0.203}, "Se1": {"Vzz_1e21_V_per_m2": -35.8, "asymmetry": 0.14}, "Se2": {"Vzz_1e21_V_per_m2": -36.8, "asymmetry": 0.13}, "Se3": {"Vzz_1e21_V_per_m2": -36.1, "asymmetry": 0.14}, "O1": {"Vzz_1e21_V_per_m2": 13.5, "asymmetry": 0.1, "Vzz_axis": "towards a neighbouring Se", "isotope": "17O", "quadrupole_coupling_size_MHz": 8.38, "highest_NQR_line_MHz": 2.51}, "O2": {"Vzz_1e21_V_per_m2": 14.2, "asymmetry": 0.47, "Vzz_axis": "towards a neighbouring Se", "isotope": "17O", "quadrupole_coupling_size_MHz": 8.78, "highest_NQR_line_MHz": 2.53}, "O3": {"Vzz_1e21_V_per_m2": 13.1, "asymmetry": 0.3, "Vzz_axis": "towards a neighbouring Se", "isotope": "17O", "quadrupole_coupling_size_MHz": 8.13, "highest_NQR_line_MHz": 2.4}, "O4": {"Vzz_1e21_V_per_m2": 14.2, "asymmetry": 0.51, "Vzz_axis": "towards a neighbouring Se", "isotope": "17O", "quadrupole_coupling_size_MHz": 8.8, "highest_NQR_line_MHz": 2.52}, "O5": {"Vzz_1e21_V_per_m2": 14.2, "asymmetry": 0.17, "Vzz_axis": "towards a neighbouring Se", "isotope": "17O", "quadrupole_coupling_size_MHz": 8.76, "highest_NQR_line_MHz": 2.61}, "O6": {"Vzz_1e21_V_per_m2": 13.6, "asymmetry": 0.12, "Vzz_axis": "towards a neighbouring Se", "isotope": "17O", "quadrupole_coupling_size_MHz": 8.42, "highest_NQR_line_MHz": 2.52}, "O7": {"Vzz_1e21_V_per_m2": 13.5, "asymmetry": 0.49, "Vzz_axis": "towards a neighbouring Se", "isotope": "17O", "quadrupole_coupling_size_MHz": 8.35, "highest_NQR_line_MHz": 2.4}, "O8": {"Vzz_1e21_V_per_m2": 13.1, "asymmetry": 0.5, "Vzz_axis": "towards a neighbouring Se", "isotope": "17O", "quadrupole_coupling_size_MHz": 8.12, "highest_NQR_line_MHz": 2.33}, "O9": {"Vzz_1e21_V_per_m2": -14.1, "asymmetry": 0.62, "Vzz_axis": "at 87° to the line to its nearest atom, an H", "isotope": "17O", "quadrupole_coupling_size_MHz": 8.71, "highest_NQR_line_MHz": 2.45}, "O10": {"Vzz_1e21_V_per_m2": 14.1, "asymmetry": 0.37, "Vzz_axis": "towards a neighbouring Se", "isotope": "17O", "quadrupole_coupling_size_MHz": 8.74, "highest_NQR_line_MHz": 2.56}}}, "ground_state": {"method": "r²SCAN+U", "program": "our DFT code", "energy_above_hull_meV_per_atom": 0, "magnetic_order": "antiferromagnetic", "kind_of_order_is_decided_in_this_method": false}, "notes_on_the_results": {"notes": ["By Löwdin's projections, O2's p orbital along the axis of Vzz holds 1.42 electrons, and the two across it 1.81 each on average; O4's p orbital along the axis of Vzz holds 1.40 electrons, and the two across it 1.81 each on average; O5's p orbital along the axis of Vzz holds 1.42 electrons, and the two across it 1.81 each on average. These counts move charge from anions to cations, so they compare only between sites with like neighbours, and to about 0.03 electron. In our tests such counts followed large changes of a gradient, but not always those of about 10%.", "Where the asymmetry is near 1, Vzz's sign and axis say little.", "The remaining notes are on the crystal's structure and ground state.", "The magnetic order is undecided, since the lowest states are too close to rank with confidence.", "In rougher runs, whose k-points may differ, another magnetic order lies only 1.2 meV per Ni above the one that is given, and has a gap in r²SCAN+U that is about 0.3 eV narrower."]}, "run_times": {"this_property": ["Our DFT code, r²SCAN+U single point with electric field gradients (72 atoms, 48 k-points, spin-polarised): 10 min on 16 vCPUs (AMD EPYC).", "Our DFT code, r²SCAN+U single point (72 atoms, 48 k-points, spin-polarised): 10 min on 16 vCPUs (AMD EPYC).", "Together these used 5.5 vCPU-hours."]}}